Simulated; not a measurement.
{"formula": "Pr3Cu4Sn4", "space_group": "Immm", "property": "phonon-limited electrical resistivity", "method": {"name": "Harmonic phonons and their coupling to the electrons by linear response in r²SCAN, without spin–orbit coupling, and then the Boltzmann equation, whose result our own script scales to the converged plasma energy", "program": "our DFT code", "known_error": "In our tests it gave 0.35 to 1.6 times the measured resistivities of 37 compounds, and typically 0.85 times, but no crystal in those tests has 4f moments."}, "notes": ["The mesh of phonons stands for a supercell 14 Å wide. The electrons' smearing of 0.4 eV, with which the phonons were calculated, can hide a weak charge-density wave. For the sums over the Fermi surface, the phonons and their coupling were interpolated onto a much denser mesh.", "The resistivity that is given without an axis is the inverse of the conductivity's mean over directions, the mean free path is a mean too, and the plasma energy a root mean square.", "The 4f moments of Pr, which would scatter the carriers too, are left out.", "In our tests on 20 superconductors, λ in r²SCAN was typically 1.5 times the value inferred from experiment.", "The remaining notes are on the crystal's structure and ground state.", "Pr is calculated as trivalent, with its 4f electrons held in the core, so their moment and levels are left out. Its PAW file is pslibrary's, regenerated with an added f projector that was set by agreement with VASP.", "The ground state's values with spin–orbit coupling are our DFT code's without it, plus the changes that VASP finds in r²SCAN, since our DFT code can't add it with our PAW files that hold 4f electrons in the core."], "caution": "Some of these results are doubtful; see the notes after them.", "values": {"resistivity_300K_microohm_cm": 26, "resistivity_by_axis_300K_microohm_cm": {"a": 17, "b": 33, "c": 38}, "resistivity_rise_300K_percent_per_K": 0.35, "resistivity_77K_microohm_cm": 5.0, "resistivity_of_8nm_wire_along_best_of_three_axes_300K_microohm_cm": 36, "current_weighted_mean_free_path_300K_nm": 15, "drude_lifetime_300K_fs": 22, "electronic_thermal_conductivity_by_wiedemann_franz_300K_W_per_m_K": 28, "plasma_energy_eV": 3.0, "plasma_energy_by_axis_eV": {"a": 3.6, "b": 2.7, "c": 2.4}, "root_mean_square_fermi_speed_1e6_m_per_s": 0.6, "states_of_both_spins_at_fermi_level_per_eV_per_atom": 0.2, "electron_phonon_coupling_lambda": 0.19, "transport_electron_phonon_coupling": 0.19, "phonon_energy_below_which_half_of_the_transport_coupling_lies_meV": 12, "phonon_energy_below_which_half_of_the_resistivity_at_77K_lies_meV": 11}, "structure": {"cell": {"a": 4.593, "b": 7.027, "c": 15.108}, "sites": [["Pr", "2a", 0, 0, 0], ["Pr", "4j", 0.5, 0, 0.3657], ["Cu", "8l", 0, 0.3193, 0.3332], ["Sn", "4h", 0, 0.1993, 0.5], ["Sn", "4i", 0, 0, 0.2164]], "relaxed_in": "r²SCAN", "starting_structure": "a calculated one from the Materials Project"}, "ground_state": {"method": "r²SCAN", "program": "our DFT code", "energy_above_hull_meV_per_atom": 0, "magnetic_order_without_4f_moments": "none"}, "notes_on_the_results": {"notes": ["In μΩ cm, the resistivity is 1207 times the transport coupling, λ_tr, over the square of the plasma energy in eV, times 0.98 for how fully 300 K excites the phonons, and times 1.00 for the rest: the current favours the states that scatter least, and the bands change within kT of the Fermi level. The rise with temperature and the value at 77 K are by Ziman's formula, which at 77 K lay 10 to 80% above the full Boltzmann equation in our tests.", "The wire is a square one along a, the best of three directions at right angles, whose walls scatter every electron diffusely. Wires in other directions may differ: in our two tests on cubic metals, they gave up to 7% more in NiAl, and about twice as much in ReO₃.", "The mean free path isn't scaled to the converged plasma energy, and its convergence with the mesh for the Fermi surface wasn't checked. With an eighth of the points on the mesh for the Fermi surface, the resistivity comes out 2% lower, and changes by up to 3% along single directions, and the wire's differs by 1%. The full mesh's density of states is within 3% of the converged one. The phonons' own mesh wasn't refined. The phonons were calculated directly at none of the wavevectors that would double the primitive cell, so an instability there could be missed."]}, "run_times": {"this_property": ["Our DFT code, r²SCAN single point (11 atoms, 48 k-points): 14 s on 4 vCPUs (Intel Xeon).", "Our DFT code, r²SCAN single point (11 atoms, 432 k-points): 11 s on 16 vCPUs (Intel Xeon).", "Our DFT code, r²SCAN relaxation (11 atoms, 160 k-points, 4 steps): 13 s on 16 vCPUs (Intel Xeon).", "Our DFT code, r²SCAN DFPT electron–phonon coupling with its ground state, Boltzmann resistivity and Eliashberg equations (11 atoms, 72 k-points, 9-point q-mesh, 1,944-point fine k- and q-mesh): 67 min on 60 vCPUs (Intel Xeon).", "Together these used 67 vCPU-hours."]}}